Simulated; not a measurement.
{"formula": "CaAu2F8", "space_group": "I422", "property": "infrared spectrum", "method": {"name": "r²SCAN, from the harmonic vibrations at Γ and the Born charges", "program": "dft", "known_error": "In our tests of r²SCAN on 200 measured infrared and Raman lines of 41 crystals, half of the frequencies were within 1.6% and nine in ten within 7%, soft ones worst, but no intensity was compared with a measurement."}, "notes": ["By symmetry, the optical modes are 3A1 + 4B1 + 3B2, seen in Raman spectra alone; 4A2, seen in infrared spectra alone; and 8E, seen in both Raman and infrared spectra.", "Only a few kinds of bond are examined in naming a mode's motion, so it may also stretch others.", "The lines are at their harmonic, transverse frequencies. Stability away from Γ wasn't calculated. Intensities are areas, averaged over directions and for a mole of the formula as it's written. A relative one has the largest as 100, and is null where symmetry forbids the line. Brackets give the direction of the field that is absorbed. Only the main shares of the kinetic energy are given.", "The values leave out spin–orbit coupling.", "The remaining notes are on the crystal's structure and ground state.", "In our tests on compounds of Rh, Ir, Pd, Pt or Au with oxygen or a halogen, the gap in r²SCAN was typically 30 to 50% narrower than HSE06's, which may itself be too wide."], "caution": "The crystal's structure or ground state is in some doubt; see the notes after the results.", "values": {"infrared_active_lines": 12, "strongest_line_cm-1": 570, "its_intensity_km_per_mol": 698, "total_intensity_km_per_mol": 2136, "highest_polar_longitudinal_frequency_cm-1": 631, "lines": [{"frequency_cm-1": 53, "symmetry": "B1", "relative_intensity": null, "raman_active": true, "kinetic_energy": "Au 68%, F 32%", "motion": "shifts AuF₄ groups"}, {"frequency_cm-1": 94, "symmetry": "E (⊥ c)", "relative_intensity": 2, "raman_active": true, "kinetic_energy": "Au 81%, F 18%", "motion": "shifts AuF₄ groups"}, {"frequency_cm-1": 109, "symmetry": "E (⊥ c)", "relative_intensity": 0, "raman_active": true, "kinetic_energy": "F 99%", "motion": "turns AuF₄ groups"}, {"frequency_cm-1": 138, "symmetry": "B1", "relative_intensity": null, "raman_active": true, "kinetic_energy": "F 92%", "motion": "turns AuF₄ groups"}, {"frequency_cm-1": 163, "symmetry": "E (⊥ c)", "relative_intensity": 0, "raman_active": true, "kinetic_energy": "F 88%", "motion": "turns AuF₄ groups"}, {"frequency_cm-1": 164, "symmetry": "A2 (∥ c)", "relative_intensity": 6, "raman_active": false, "kinetic_energy": "F 62%, Ca 36%", "motion": "turns AuF₄ groups"}, {"frequency_cm-1": 188, "symmetry": "E (⊥ c)", "relative_intensity": 14, "raman_active": true, "kinetic_energy": "Ca 61%, F 25%"}, {"frequency_cm-1": 207, "symmetry": "B2", "relative_intensity": null, "raman_active": true, "kinetic_energy": "F 100%", "motion": "bends AuF₄ groups"}, {"frequency_cm-1": 228, "symmetry": "A1", "relative_intensity": null, "raman_active": true, "kinetic_energy": "F 100%", "motion": "bends AuF₄ groups"}, {"frequency_cm-1": 235, "symmetry": "A2 (∥ c)", "relative_intensity": 18, "raman_active": false, "kinetic_energy": "F 50%, Ca 40%"}, {"frequency_cm-1": 238, "symmetry": "B2", "relative_intensity": null, "raman_active": true, "kinetic_energy": "F 100%", "motion": "bends AuF₄ groups"}, {"frequency_cm-1": 242, "symmetry": "A2 (∥ c)", "relative_intensity": 21, "raman_active": false, "kinetic_energy": "F 80%, Ca 16%", "motion": "bends AuF₄ groups"}, {"frequency_cm-1": 253, "symmetry": "E (⊥ c)", "relative_intensity": 20, "raman_active": true, "kinetic_energy": "F 88%", "motion": "bends AuF₄ groups"}, {"frequency_cm-1": 269, "symmetry": "B1", "relative_intensity": null, "raman_active": true, "kinetic_energy": "F 93%", "motion": "bends AuF₄ groups"}, {"frequency_cm-1": 282, "symmetry": "A1", "relative_intensity": null, "raman_active": true, "kinetic_energy": "F 100%", "motion": "bends AuF₄ groups"}, {"frequency_cm-1": 284, "symmetry": "E (⊥ c)", "relative_intensity": 43, "raman_active": true, "kinetic_energy": "F 74%, Ca 21%", "motion": "bends AuF₄ groups"}, {"frequency_cm-1": 549, "symmetry": "E (⊥ c)", "relative_intensity": 3, "raman_active": true, "kinetic_energy": "F 100%", "motion": "stretches Au–F antisymmetrically"}, {"frequency_cm-1": 568, "symmetry": "B1", "relative_intensity": null, "raman_active": true, "kinetic_energy": "F 83%, Au 17%", "motion": "stretches Au–F antisymmetrically"}, {"frequency_cm-1": 570, "symmetry": "E (⊥ c)", "relative_intensity": 100, "raman_active": true, "kinetic_energy": "F 83%, Au 17%", "motion": "stretches Au–F antisymmetrically"}, {"frequency_cm-1": 573, "symmetry": "A2 (∥ c)", "relative_intensity": 79, "raman_active": false, "kinetic_energy": "F 82%, Au 18%", "motion": "stretches Au–F antisymmetrically"}, {"frequency_cm-1": 578, "symmetry": "A1", "relative_intensity": null, "raman_active": true, "kinetic_energy": "F 100%", "motion": "stretches Au–F symmetrically"}, {"frequency_cm-1": 583, "symmetry": "B2", "relative_intensity": null, "raman_active": true, "kinetic_energy": "F 100%", "motion": "stretches Au–F symmetrically"}]}, "structure": {"cell": {"a": 5.62, "c": 10.505}, "sites": [["Ca", "2a", 0, 0, 0], ["Au", "4d", 0, 0.5, 0.25], ["F", "16k", 0.1642, 0.3173, 0.8793]], "relaxed_in": "r²SCAN", "starting_structure": "a calculated one, made by putting other elements into a structure from the Materials Project or the Crystallography Open Database and relaxing it with the learned potential PET-OMat"}, "ground_state": {"method": "r²SCAN", "program": "dft", "energy_above_hull_meV_per_atom": 15, "magnetic_order": "none"}, "notes_on_the_results": {"notes": ["The Born charges, as means over directions and each element's atoms, are 2.69 for Ca, 2.31 for Au and −0.91 for F. A line's dipole needn't follow from the mean Born charges, since their principal values run from 1.47 to 2.95 for Au and from −1.72 to −0.44 for F.", "The remaining notes are on the crystal's structure and ground state.", "The crystal lies 15 meV per atom above another structure of this formula, one built by analogy with a form of CdAu₂F₈, in space group P4/mcc."]}, "run_times": {"this_property": ["r²SCAN DFPT Γ-point phonons, permittivity and Born charges with their ground state (11 atoms, 5×5×5 k-mesh, further k-points of its own for the field's response): 25 s on 16 vCPUs (AMD EPYC)."]}}